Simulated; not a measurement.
{"formula": "Y2VO5", "space_group": "P2_12_12_1", "property": "refractive index and optical absorption", "method": {"name": "r²SCAN+U by independent particles, moved to HSE06's gap, without excitons, local fields, phonons or spin–orbit coupling", "program": "dft", "known_error": "We have no test on magnets, and in our tests on 54 other crystals with direct gaps over 1.2 eV, it missed the refractive index measured below the gap by 3% on average."}, "notes": ["The onsets share the error of HSE06's gap. In our tests on seven magnetic oxides of Ti or V, HSE06's gap was 0.9 to 2.2 eV wider than the measured one.", "Coordinates of k are in the reciprocal axes of the conventional cell.", "The remaining notes are on the crystal's structure and ground state.", "r²SCAN+U can choose the wrong magnetic order, or give one to a crystal that really has none.", "A U can give moments to a compound with one d electron that really has none, as it does the metal SrVO₃, and VO₂, whose ions really pair.", "With a U, an order of the d orbitals can distort a crystal far more than it really does."], "caution": "Some of these results are doubtful; see the notes after them.", "values": {"refractive_index_at_long_wavelengths": 2.06, "electronic_permittivity": 4.24, "refractive_index_at_589_nm": 2.13, "refractive_index_at_589_nm_by_polarisation": {"along a": 2.23, "along b": 2.05, "along c": 2.09}, "birefringence_at_long_wavelengths": 0.135, "birefringence_at_589_nm": 0.179, "abbe_number": 17, "onset_of_direct_absorption_at_1_per_μm_eV": 2.97, "onset_above_band_gap_eV": 0.25, "onset_of_direct_absorption_at_10_per_μm_eV": 3.18, "direct_absorption_at_589_nm_per_μm": 0, "efficiency_of_an_ideal_solar_cell_0.5_μm_thick_by_direct_absorption_percent": 4.2}, "structure": {"cell": {"a": 3.552, "b": 7.454, "c": 15.397}, "sites": [["Y", "4a", 0.0008, 0.1096, 0.2592], ["Y", "4a", 0.0013, 0.122, 0.9217], ["V", "4a", 0.0267, 0.1243, 0.5787], ["O", "4a", 0.0004, 0.8479, 0.8499], ["O", "4a", 0.001, 0.3439, 0.1721], ["O", "4a", 0.0015, 0.4002, 0.9887], ["O", "4a", 0.0017, 0.493, 0.8241], ["O", "4a", 0.0031, 0.8397, 0.0443]], "relaxed_in": "r²SCAN+U (U = 1 eV on V)", "starting_structure": "a calculated one from the Alexandria database"}, "ground_state": {"method": "r²SCAN+U", "program": "dft", "energy_above_hull_meV_per_atom": 52, "magnetic_order": "ferromagnetic", "kind_of_order_is_decided_in_this_method": false}, "notes_on_the_results": {"notes": ["Every transition is moved up by 1.56 eV, which makes the least direct gap 2.88 eV, as in HSE06. The band gap in HSE06 is 2.72 eV, and without phonons nothing is absorbed between the two.", "The transition across r²SCAN+U's least direct gap, at a point near k = (0.38, 0.5, 0), is forbidden or nearly so: its Kane energy 2|p|²/m is under 0.01 eV. The first transition at that point whose mean Kane energy is 1 eV or more lies 2.35 eV higher.", "The polarisations' onsets lie close together: their spread, from where one reaches 1 per μm to where all do, is 0.01 eV.", "Up to 10 eV, the mean ε₂, smoothed, has peaks of 1.3 at 3.3 eV and 5.4 at 8.9 eV.", "Sunlight (AM1.5G) offers 3.8 mA/cm² above the band gap of 2.72 eV, of which a film 500 nm thick on a mirror, with no reflection at its front, absorbs 1.9 by direct transitions. With only the radiative loss of a perfect absorber with that gap, a film's efficiency would be 4.2%. That is as uncertain as the absorption near the edge.", "The shift exceeds the gap that it corrects, so the strength of the absorption near the edge is uncertain. Where that absorption is strong, the index is uncertain too, even at long wavelengths. In a magnet one shift for all transitions is crude, and those within an ion's own shell, which colour many such crystals, are missing.", "The remaining notes are on the crystal's structure and ground state.", "The crystal's relaxation began in space group Pnma with 32 atoms in the primitive cell, and didn't keep that symmetry.", "The magnetic order is undecided, since the lowest states are too close to rank with confidence.", "The gap depends on the order: in r²SCAN+U and on the same k-points, another state, with opposed spins and no net moment, has a gap that is 0.06 eV wider."]}, "run_times": {"this_property": ["HSE06 single point with band energies (32 atoms, 24 k-points, bands at 7 k-points, spin-polarised): 4.7 min on 16 vCPUs (AMD EPYC).", "r²SCAN+U single point with independent-particle optics, 2 runs (32 atoms, 96 k-points, spin-polarised): 2.8 min (1 k-point for the optics, 101 empty bands) and 35 min (150 empty bands) on 16 vCPUs (AMD EPYC).", "Together these used 11 vCPU-hours."]}}